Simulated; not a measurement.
{"formula": "Sc3Zr3CuTe2", "space_group": "P-62m", "property": "orbital make-up of the electronic states", "method": {"name": "r²SCAN, with Löwdin's projections of the states", "program": "our DFT code", "known_error": "In our tests on 61 crystals, our DFT code and VASP agreed within 0.05 eV on a centre and 1 point on a share nine times in ten, but another choice of orbitals often changes a share by 10 to 60% of itself, and typically moves a centre by 0.1 eV, or by 0.3 for an early metal's d and 0.7 for a metal's p."}, "notes": ["Our DFT code projects the states on free atoms' orbitals, made orthogonal by Löwdin's method, and our own script averages over energy, so counts and shares are approximate.", "A shell's centre is the mean energy of the middle 80% of its filled states, over all its element's atoms, and its marks are the means around their 10% and 90% points. Its count includes its share of the bonds, so a formally empty shell has one too.", "Energies are from the Fermi level, and states are counted down to −12 eV, or −17 for Sc 3d, Zr 4d, Te 5s and Te 5p. A shell may have gaps between its marks, so its centre is a mean and needn't be a level. Weight in a distant band can pull a mark far out, and the centre too.", "Densities of states are of both spins, and are converged to about 5%, except beside narrow peaks and in dips. Those at the Fermi level are averaged over about 0.1 eV, so beside a steep edge they take in its tail.", "The rest of the states lies in shells that aren't named, such as most elements' outer s, or in no orbital, as between the atoms. Most metals' empty p shells aren't projected on, so their neighbours' counts and shares take in part of that weight.", "The d shell of Sc is wide enough to take in part of the neighbours' states, so its weight in the filled states and at the Fermi level can be too high.", "These states are calculated without spin–orbit coupling, which would split Te 5p."], "values": {"filled_shells": {"Sc 3d": {"electrons_per_atom": 1.9, "centre_eV": -1.44, "lower_mark_eV": -5.2, "upper_mark_eV": -0.2}, "Zr 4d": {"electrons_per_atom": 3.3, "centre_eV": -1.49, "lower_mark_eV": -4.5, "upper_mark_eV": -0.2}, "Cu 3d": {"electrons_per_atom": 9.5, "centre_eV": -3.74, "lower_mark_eV": -4.0, "upper_mark_eV": -3.4}, "Te 5s": {"electrons_per_atom": 1.7, "centre_eV": -12.77, "lower_mark_eV": -13.2, "upper_mark_eV": -11.2}, "Te 5p": {"electrons_per_atom": 4.5, "centre_eV": -4.63, "lower_mark_eV": -5.8, "upper_mark_eV": -2.6}}, "states_at_the_fermi_level_per_eV_per_atom": 0.92, "mean_states_per_eV_per_atom_in_ranges_from_the_fermi_level": {"−1.5 to 0 eV": 0.95, "−0.3 to 0 eV": 0.95, "0 to 0.3 eV": 0.72, "0 to 1.5 eV": 0.81}, "shares_at_the_fermi_level_percent": {"Zr 4d": 49, "Sc 3d": 35, "Cu 3d": 5, "Te 5p": 2, "the rest": 10}, "states_at_the_fermi_level_per_eV_per_atom_of_its_element": {"Sc 3d": 0.95, "Zr 4d": 1.34, "Cu 3d": 0.39, "Te 5s": 0.008, "Te 5p": 0.083}}, "structure": {"cell": {"a": 7.714, "c": 3.842}, "sites": [["Sc", "3f", 0.3982, 0, 0], ["Zr", "3g", 0.7638, 0, 0.5], ["Cu", "1a", 0, 0, 0], ["Te", "2d", "1/3", "2/3", 0.5]], "relaxed_in": "r²SCAN", "starting_structure": "a calculated one from the Open Quantum Materials Database"}, "ground_state": {"method": "r²SCAN", "program": "our DFT code", "energy_above_hull_meV_per_atom": 27, "magnetic_order": "none"}, "notes_on_the_results": {"notes": ["Within 1.5 eV of the Fermi level the density of states, per eV and atom and averaged over about 0.1 eV, is highest (1.55) at +0.80 eV. It stays above half of that from +0.63 to +0.93 eV. Within 1.5 eV of the Fermi level it is lowest (0.48) at +0.50 eV."]}, "run_times": {"this_property": ["Our DFT code, r²SCAN single point with density of states (9 atoms, 324 k-points, 1,700-point k-mesh for the density of states): 25 s on 16 vCPUs (AMD EPYC)."]}}